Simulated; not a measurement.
{"formula": "KCeAgTe4", "space_group": "Pmmn", "property": "Bader charges", "method": {"name": "r²SCAN+rVV10, with Bader's analysis of the density", "program": "our DFT code", "known_error": "In our tests on over 100 crystals, our DFT code's and VASP's mean charges of an element differed by 0.01 e in the median, and by about 0.3 e at most, in perchlorates, where our DFT code's match a calculation with all the electrons."}, "notes": ["Sites are numbered by element in the order of the structure's list, and are given only where an element's atoms differ by 0.05 e or more.", "A Bader charge is not an oxidation state: in a salt it's usually smaller, and in an alloy it also counts how the atoms share the space.", "Our own script averages the atoms' charges, and gives any maximum of the density on a bond between two like atoms of a non-metal or metalloid to those atoms.", "Electrons between the atoms, as in an electride, count as an atom's unless the density has a maximum there.", "The values leave out spin–orbit coupling.", "The remaining notes are on the crystal's structure and ground state.", "r²SCAN leaves the 4f electron of trivalent Ce at the Fermi level, which can make an insulator a metal. A partly filled 4f shell has several states in r²SCAN, and a calculation can end in one that is up to 0.1 eV per atom above the lowest.", "r²SCAN+rVV10 can give a metal moments that are too large, or that the real one lacks, and can choose the wrong order."], "caution": "The crystal's structure or ground state is in some doubt; see the notes after the results.", "values": {"mean_charges_e": {"K": 0.79, "Ag": 0.13, "Ce": 1.65, "Te": -0.64}, "charges_of_unlike_sites_e": {"Te1": -1.09, "Te2": -0.66, "Te3": -0.41, "Te4": -0.41}, "mean_basin_volumes_Å3": {"K": 21.1, "Ag": 21.3, "Ce": 21.6, "Te": 37.5}}, "structure": {"origin_choice": 2, "cell": {"a": 4.436, "b": 4.491, "c": 21.491}, "sites": [["K", "2a", 0.25, 0.25, 0.1497], ["Ag", "2b", 0.25, 0.75, 0.9996], ["Ce", "2a", 0.25, 0.25, 0.5968], ["Te", "2a", 0.25, 0.25, 0.4442], ["Te", "2a", 0.25, 0.25, 0.9172], ["Te", "2b", 0.25, 0.75, 0.2862], ["Te", "2b", 0.25, 0.75, 0.7132]], "relaxed_in": "r²SCAN+rVV10", "starting_structure": "a calculated one from the Alexandria database"}, "ground_state": {"method": "r²SCAN+rVV10", "program": "our DFT code", "energy_above_hull_meV_per_atom": 0, "magnetic_order": "antiferromagnetic", "kind_of_order_is_decided_in_this_method": false}, "notes_on_the_results": {"notes": ["The remaining notes are on the crystal's structure and ground state.", "The crystal's structure is within 0.1 Å of space group P4/nmm.", "The crystal's relaxation began in space group Pmn2_1 with 14 atoms in the primitive cell, and ended within 0.03 Å of the higher symmetry of space group Pmmn.", "The magnetic order is undecided, since the states that were compared may fill their orbitals differently.", "Spin–orbit coupling takes the ground state's density of states at the Fermi level from 0.32 to 0.17 per eV per atom."]}, "run_times": {"this_property": ["Our DFT code, r²SCAN+rVV10 single point with Bader charges (28 atoms, 108 k-points, spin-polarised): 5.1 min on 16 vCPUs (Intel Xeon)."]}}